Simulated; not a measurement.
{"formula": "Ca9In3O2", "space_group": "C2/m", "property": "vacancy", "of": {"defect": "Ca vacancy", "site": ["Ca", "4i", 0.3341, 0, 0.3219], "charge": 0}, "method": {"name": "r²SCAN supercell, relaxed in a fixed cell", "program": "dft", "known_error": "In 25 pure metals the vacancy's energy was 0.3 eV from the measured one on average and up to 1.1 eV off; no alloy or metallic compound was checked, and of magnetic compounds only two oxides, whose O vacancies were 0.3 and 0.9 eV too high."}, "notes": ["It is in a ferrimagnetic supercell of 112 atoms that repeats every 11.3 Å.", "In the compound the chemical potential of Ca is at most its element's, and wherever it is lower, the vacancy costs less by as much.", "An element's sites are numbered in the order in which the structure lists them.", "The remaining notes are on the crystal's structure and ground state.", "r²SCAN can give a metal moments that are too large, or that the real one lacks, and can choose the wrong order."], "structure": {"cell": {"a": 11.847, "b": 7.118, "c": 8.568, "beta": 93.55}, "sites": [["Ca", "2a", 0, 0, 0], ["Ca", "4e", 0.25, 0.25, 0], ["Ca", "4i", 0.3341, 0, 0.3219], ["Ca", "8j", 0.0915, 0.2379, 0.3236], ["In", "2b", 0, 0.5, 0], ["In", "4i", 0.1645, 0, 0.663], ["O", "4i", 0.1688, 0, 0.1646]], "relaxed_in": "r²SCAN", "starting_structure": "a calculated one from the Alexandria database"}, "values": {"formation_energy_with_its_atom_put_in_its_element_eV": 1.14, "the_same_with_no_atom_moved_eV": 1.87, "element_as": "fcc Ca (space group Fm-3m)", "change_of_net_moment_muB": -0.8}, "ground_state": {"method": "r²SCAN", "program": "dft", "energy_above_hull_meV_per_atom": 22, "magnetic_order": "ferrimagnetic", "kind_of_order_is_decided_in_this_method": false}, "notes_on_the_results": {"notes": ["Of the sites that DFT relaxed, the cheapest is Ca3.", "Relaxing moves the nearest atom, O, by 0.09 Å outwards.", "A learned potential (PET-OMat) gave DFT its first guesses, and found no other low minimum by pushing the atoms around this vacancy. From the undistorted crystal, DFT reached the same energy. Also relaxed: another Ca3, at the same energy (its largest move is Ca's 0.33 Å); a third Ca3, 0.01 eV higher (its largest move is Ca's 0.33 Å); a fourth Ca3, 0.02 eV higher (its largest move is Ca's 0.33 Å); Ca4 from its first guess, 0.10 eV higher; another Ca4, 0.10 eV higher; a third Ca4, 0.11 eV higher; a fourth Ca4, 0.11 eV higher; Ca4 from the undistorted crystal, 0.16 eV higher; Ca1, 0.22 eV higher; another Ca1, 0.24 eV higher; Ca2, 0.25 eV higher; another Ca2, 0.25 eV higher; and 1 more. Part of that comparison is only on the relaxation's coarser k-points.", "The remaining notes are on the crystal's structure and ground state.", "The crystal's relaxation began in space group P-3m1 with 14 atoms in the primitive cell, and didn't keep that symmetry."]}, "run_times": {"this_property": ["Choice of a supercell: 1 s on 16 vCPUs (AMD EPYC).", "The learned potential PET-OMat, relaxations of a supercell with a vacancy (111 atoms, 13 defect positions): 1.9 min on 16 vCPUs (AMD EPYC).", "r²SCAN relaxation in a fixed cell, 27 runs (8 k-points, spin-polarised): from 3.9 min (111 atoms, 4 steps) to 56 min (111 atoms, 7 steps) on 16 vCPUs, summing to 11 h.", "r²SCAN single point, 15 runs (spin-polarised): from 4.5 min (56 atoms, 16 k-points) to 32 min (56 atoms, 120 k-points) on 16 vCPUs (Intel Xeon), summing to 4.6 h.", "r²SCAN single point, 8 runs (111 atoms, 60 k-points, spin-polarised): 61 to 79 min each on 32 vCPUs (Intel Xeon), summing to 9.3 h.", "Together these used 550 vCPU-hours.", "Its runs, timed or not, include those on the perfect crystal, but not any shared ones behind its element's energy."]}}